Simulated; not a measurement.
{"formula": "Mn2NbTe3", "space_group": "P2_1/m", "property": "effective masses", "method": {"name": "r²SCAN+rVV10 without spin–orbit coupling or phonons, as the bare bands' conductivity masses, averaged over each edge's carriers at 300 K", "program": "The DFT code and BoltzTraP2 26.3.1", "known_error": "We have no test on magnets, whose masses depend strongly on the functional."}, "notes": ["A carrier's mass is the harmonic mean over directions.", "The distance to the next band is the least at one k-point, among the states within 0.1 eV of the edge.", "The moments are held in their order, which a real crystal may have lost at 300 K. Another order, even of nearly the same energy, can halve or double a heavy mass.", "Values are capped at 50 mₑ. A heavier mass is only rough, and the interpolation's noise can make it far too light.", "The remaining notes are on the crystal's structure and ground state.", "The ground state's band edges weren't searched for again with spin–orbit coupling, so its gap with that may be too wide. The ground state's two gaps alone don't show whether spin–orbit coupling has inverted the bands.", "r²SCAN+rVV10 can choose the wrong magnetic order, or give one to a crystal that really has none."], "caution": "Some of these results are doubtful; see the notes after them.", "structure": {"cell": {"a": 7.523, "b": 4.209, "c": 10.45, "beta": 104.65}, "sites": [["Mn", "2e", 0.0641, 0.25, 0.4255], ["Mn", "2e", 0.6113, 0.25, 0.0885], ["Nb", "2e", 0.1567, 0.25, 0.6909], ["Te", "2e", 0.5452, 0.25, 0.8205], ["Te", "2e", 0.7232, 0.25, 0.4803], ["Te", "2e", 0.9777, 0.25, 0.1638]], "relaxed_in": "r²SCAN+rVV10", "starting_structure": "a calculated one from the Alexandria database"}, "values": {"electron_mass_mₑ": 1.4, "electron_masses_by_direction_mₑ": {"along b": 0.52, "along c": 4.6, "normal to the bc plane": "over 50"}, "electron_mass_within_layers_mₑ": 0.98, "electron_density_of_states_mass_mₑ": 3.7, "effective_density_of_conduction_states_at_300_K_per_cm3": 1.8e+20, "distance_to_the_next_conduction_band_of_its_spin_eV": 0.15, "hole_mass_mₑ": 0.35, "hole_masses_by_direction_mₑ": {"along b": 0.12, "along c": 3.0, "normal to the bc plane": 21}, "hole_mass_within_layers_mₑ": 0.24, "hole_density_of_states_mass_mₑ": 1.0, "effective_density_of_valence_states_at_300_K_per_cm3": 2.7e+19, "distance_to_the_next_valence_band_of_its_spin_eV": 0.05}, "ground_state": {"method": "r²SCAN+rVV10", "program": "dft", "energy_above_hull_meV_per_atom": 93, "magnetic_order": "antiferromagnetic"}, "notes_on_the_results": {"notes": ["Spin–orbit coupling, which is left out, takes much of r²SCAN+rVV10's gap, so the real masses may be far from these, and even several times lighter.", "Electrons: 0.52 mₑ along b, 4.63 along c and 530 normal to the bc plane, with a harmonic mean of 1.41. Within the layers the mass runs from 0.52 mₑ along b to 7.91 along [101], with a harmonic mean of 0.98. Their density-of-states mass, with all bands and valleys, is 3.73 mₑ. At the edge's own wavevector, the next band of its spin lies 0.32 eV higher. Among the states within 0.1 eV of the edge, that vertical distance falls to about 0.15 eV.", "The gap of these bands, 0.18 eV, is well under HSE06's, 0.93, but HSE06 can overstate the gaps of such compounds, so either may be the nearer.", "The real crystal may be a metal, without these band edges.", "The magnetic cell is twice as large as the crystal's primitive cell. That folds the bands, so the next band can be the same one, brought from another wavevector.", "The remaining notes are on the crystal's structure and ground state.", "Calculated moments can open a gap as narrow as this crystal's in one that is really a metal, as r²SCAN's do in TaSe₂, though a real gap may also be wider."]}, "run_times": {"this_property": ["r²SCAN+rVV10 single point with band energies, 7 runs (24 atoms, 60 k-points, spin-polarised): from 26 s (bands at 1 k-point) to 3.2 min (bands at 204 k-points) on 16 vCPUs, summing to 14 min.", "BoltzTraP2, band interpolation and Boltzmann transport (24 atoms, 12 bands, 709 irreducible k-points): 19 s on 4 vCPUs (AMD EPYC).", "Together these used 3.7 vCPU-hours."]}}